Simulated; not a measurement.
{"material": "amorphous SiO₂/largely crystalline HfO₂ with an oxide layer of 75% Rb and 25% Ga", "family": "dipole layers between amorphous silica and largely crystalline hafnia", "design": {"dopant": "Ga", "codopant": "Rb", "share": 75}, "added_cations_1e14_per_cm2": {"Ga": 1.81, "Rb": 5.44}, "method": "Learned potentials made this structure. NEP89 quenched the two films, and PET-MAD relaxed them, and then, with every mass set to 25 u, melted the middle of the stack at 5000 K, held it at 3200 K for 4.5 ps, cooled it to 1400 K in 9 ps and then to 100 K, and relaxed it. r²SCAN at 500 eV (PAW, Γ point, dipole correction) then relaxed it for up to 12 steps, towards 0.12 eV/Å. Atoms tagged 0 stayed where the potentials put them, and those tagged 2 moved as one body. The undoped stacks' and crystalline oxides' values were calculated beforehand in the DFT code, with the same PAW files. A threshold shift is the vacuum step of a blank, which is the same stack with a layer of HfO₂, less this stack's.", "check_against_measurements": "This method missed its check: for six elements, differences between mean shifts were 0.32 V off, where 0.25 was allowed and predicting no change gives 0.44. That supports a large change's direction, and not its size. The other quantities are unchecked. No measured shift was compared for Ga. No measured shift was compared for Rb.", "limits": "There is no silicon channel, gate metal or fixed charge, and the layer was put at the interface by hand. The potentials have no explicit long-range electrostatics. PET-MAD's energies favour large dipoles more than r²SCAN's do, so it probably exaggerates differences between layers. The slab's free faces can set its gap. The melt's height is fixed by an assumed volume for each oxide, which the added thickness mostly repeats.", "note": "This is one small glass. Its step scatters from glass to glass by 0.6 to 1.2 V, depending on the layer, so only the mean of many is a prediction. A state's shares are as the DFT code divides it among the atoms, and another division would give other shares.", "zero_of_the_shifts": "The blank only adds HfO₂ to HfO₂, which should shift nothing, yet its vacuum step lies 0.26 ± 0.05 V from that of the stack with no layer, for an unknown cause. So the zero of these shifts is unsure by about that much, and those from the blank were mostly more negative than the measured ones.", "threshold_shift_of_all_cells_V": {"mean": -1.394, "standard_error": 0.114, "cells": 125, "mean_from_the_stack_with_no_layer": -1.127}, "r2SCAN": {"vacuum_step_hafnia_less_silica_eV": -0.113, "slab_gap_eV": 3.798, "highest_filled_state_shares": {"Si": 0.0, "O": 0.95, "Hf": 0.04, "Ga": 0.0, "Rb": 0.0}, "lowest_empty_state_shares": {"Si": 0.1, "O": 0.54, "Hf": 0.05, "Ga": 0.12, "Rb": 0.19}, "threshold_shift_V": -1.28, "largest_force_left_eV_per_angstrom": 0.085, "dopants": {"Ga": {"effective_coordination_number": 3.97, "oxygen_bond_angstrom": 1.871, "share_of_its_oxygens_on_Si": 0.12, "share_of_its_oxygens_on_Hf": 0.88}, "Rb": {"effective_coordination_number": 5.25, "oxygen_bond_angstrom": 2.933, "share_of_its_oxygens_on_Si": 0.54, "share_of_its_oxygens_on_Hf": 0.54}}, "Si_O_Si_bridges": 45, "oxygens_on_one_Si": 6, "O_O_bonds": 0}, "structure_from_the_learned_potentials": {"cell_angstrom": [10.5, 10.5, 29.0], "elements": "Si O O O O O O O O O Si Si O Si O O O O O Si O O Si Si Si O O Si O O O O O Si Si Si Si O O O Si O Si O O Si O Si O O O O O O O Si Si O O Si O Si Si O O Si O O O O O Si Hf Hf O Hf Hf O O O Hf O Hf O O O O O O O O O O O Hf Hf O O O O O O O O O O O Hf O O O Hf O Hf Hf O Hf O O Hf O Hf Hf O O Hf O O Hf O O Hf Hf O Hf O O O Hf O Hf O O Hf O Ga Rb Rb Rb O O Ga O Rb Rb O O Rb", "tags": "01001000000011111010000110011010001111010101011010101011001001100001111011121212221222222221112211222112122112121211121212221112211121211112122111111111111111", "positions_angstrom": [[1.001, 0.464, 6.138], [0.52, 8.782, 9.816], [0.733, 9.462, 5.512], [10.414, 1.648, 5.797], [2.991, 6.763, 10.839], [9.079, 9.995, 8.476], [3.467, 5.588, 7.351], [7.79, 6.24, 5.15], [2.524, 7.428, 5.525], [0.857, 7.606, 7.463], [3.625, 1.691, 6.602], [9.263, 5.832, 5.733], [6.67, 0.403, 11.758], [3.5, 7.95, 11.941], [5.153, 4.309, 9.862], [6.195, 2.901, 11.87], [6.019, 5.692, 11.886], [1.061, 4.887, 7.7], [9.145, 2.62, 15.19], [0.24, 6.236, 8.093], [2.949, 3.075, 7.089], [9.174, 3.035, 7.83], [0.988, 7.881, 5.861], [6.2, 5.46, 10.295], [1.079, 4.222, 13.191], [4.939, 6.402, 5.202], [7.831, 2.153, 5.772], [9.613, 2.897, 13.677], [0.536, 6.208, 9.697], [4.55, 7.909, 7.282], [4.658, 1.839, 10.026], [6.599, 3.22, 7.83], [0.977, 0.293, 7.744], [2.572, 4.368, 7.963], [7.397, 1.889, 11.54], [0.144, 10.19, 9.023], [1.884, 5.61, 10.464], [7.311, 9.002, 10.327], [10.41, 6.859, 5.141], [5.085, 8.566, 12.033], [3.802, 6.824, 6.317], [7.95, 2.234, 10.033], [9.294, 2.764, 6.206], [7.67, 4.811, 9.673], [5.089, 1.95, 5.934], [5.953, 9.558, 11.094], [2.582, 4.423, 9.58], [7.906, 3.385, 8.807], [9.92, 4.541, 13.533], [3.947, 0.714, 7.836], [2.471, 9.207, 11.702], [9.305, 6.053, 7.357], [0.564, 0.513, 10.409], [6.349, 5.993, 7.312], [1.198, 4.927, 11.741], [4.849, 3.145, 10.948], [7.565, 9.588, 8.806], [6.233, 4.165, 5.376], [10.48, 9.288, 12.528], [6.339, 5.727, 5.706], [6.504, 0.295, 8.58], [4.966, 0.602, 9.051], [0.879, 9.562, 11.272], [2.498, 0.951, 5.69], [7.126, 8.416, 7.787], [6.422, 2.822, 6.243], [9.533, 4.225, 5.481], [8.554, 2.157, 12.674], [5.831, 6.885, 9.564], [0.699, 2.582, 13.294], [4.766, 9.813, 9.997], [5.906, 7.376, 8.018], [1.604, 2.926, 19.64], [8.697, 2.882, 19.667], [8.669, 1.662, 17.93], [8.787, 7.026, 23.431], [5.184, 7.937, 19.902], [1.783, 8.281, 21.846], [0.408, 0.804, 16.637], [1.786, 0.306, 22.041], [3.536, 9.693, 22.33], [5.286, 8.281, 21.848], [4.19, 5.184, 13.196], [0.039, 5.877, 23.854], [3.536, 3.07, 23.801], [8.786, 5.554, 22.045], [0.036, 8.316, 23.803], [5.284, 3.03, 21.845], [7.032, 3.069, 23.8], [7.035, 8.319, 23.806], [3.537, 0.63, 23.855], [3.559, 9.447, 20.175], [3.472, 3.7, 20.02], [0.071, 9.362, 20.228], [3.536, 4.441, 22.33], [0.036, 9.691, 22.333], [10.43, 1.677, 19.865], [8.625, 4.281, 18.099], [0.036, 3.068, 23.799], [7.035, 0.629, 23.859], [1.786, 3.031, 21.845], [6.934, 6.916, 19.84], [1.444, 6.514, 18.091], [3.537, 5.879, 23.857], [8.824, 6.794, 18.079], [8.785, 8.281, 21.848], [5.288, 0.305, 22.041], [0.231, 0.131, 18.544], [5.648, 4.182, 18.018], [5.285, 5.555, 22.042], [0.71, 3.6, 17.777], [7.035, 9.692, 22.335], [2.219, 1.277, 18.75], [1.787, 7.026, 23.428], [5.374, 2.997, 19.583], [6.094, 6.971, 17.016], [7.143, 0.176, 18.483], [8.785, 0.305, 22.046], [5.455, 9.275, 18.474], [5.286, 1.776, 23.428], [7.051, 4.264, 20.181], [8.786, 1.777, 23.43], [5.285, 7.026, 23.431], [7.034, 5.88, 23.855], [10.447, 6.862, 20.098], [3.598, 10.345, 18.286], [7.195, 9.487, 20.22], [0.036, 0.629, 23.855], [1.787, 1.778, 23.428], [8.933, 9.579, 18.292], [7.063, 1.722, 19.883], [1.774, 7.817, 19.653], [7.034, 4.442, 22.33], [10.489, 4.233, 20.187], [0.037, 4.442, 22.329], [3.966, 9.563, 16.436], [5.048, 1.346, 18.398], [3.499, 7.131, 13.317], [8.819, 8.129, 19.729], [1.789, 5.556, 22.038], [10.349, 5.523, 18.548], [3.532, 8.32, 23.8], [8.785, 3.03, 21.846], [7.043, 5.615, 18.325], [3.601, 6.869, 19.658], [10.044, 2.417, 16.813], [9.086, 6.976, 11.476], [7.539, 5.832, 14.658], [6.081, 2.336, 15.706], [1.744, 9.265, 18.223], [5.2, 4.722, 14.66], [5.623, 8.741, 16.646], [2.299, 4.666, 14.088], [3.471, 5.447, 16.758], [9.095, 9.965, 14.949], [3.749, 3.569, 12.014], [6.85, 10.109, 16.487], [2.159, 10.47, 14.462]]}, "structure_after_r2SCAN": {"cell_angstrom": [10.5, 10.5, 29.0], "elements": "Si O O O O O O O O O Si Si O Si O O O O O Si O O Si Si Si O O Si O O O O O Si Si Si Si O O O Si O Si O O Si O Si O O O O O O O Si Si O O Si O Si Si O O Si O O O O O Si Hf Hf O Hf Hf O O O Hf O Hf O O O O O O O O O O O Hf Hf O O O O O O O O O O O Hf O O O Hf O Hf Hf O Hf O O Hf O Hf Hf O O Hf O O Hf O O Hf Hf O Hf O O O Hf O Hf O O Hf O Ga Rb Rb Rb O O Ga O Rb Rb O O Rb", "tags": "01001000000011111010000110011010001111010101011010101011001001100001111011121212221222222221112211222112122112121211121212221112211121211112122111111111111111", "positions_angstrom": [[1.001, 0.464, 6.138], [0.54, 8.774, 9.77], [0.733, 9.462, 5.512], [10.414, 1.648, 5.797], [2.962, 6.749, 10.865], [9.079, 9.995, 8.476], [3.467, 5.588, 7.351], [7.79, 6.24, 5.15], [2.524, 7.428, 5.525], [0.857, 7.606, 7.463], [3.625, 1.691, 6.602], [9.263, 5.832, 5.733], [6.645, 0.393, 11.742], [3.472, 7.949, 11.956], [5.153, 4.303, 9.834], [6.2, 2.897, 11.836], [5.989, 5.683, 11.871], [1.061, 4.887, 7.7], [8.941, 2.582, 15.077], [0.24, 6.236, 8.093], [2.949, 3.075, 7.089], [9.174, 3.035, 7.83], [0.988, 7.881, 5.861], [6.19, 5.453, 10.287], [1.03, 4.191, 13.171], [4.939, 6.402, 5.202], [7.831, 2.153, 5.772], [9.552, 2.874, 13.632], [0.525, 6.207, 9.695], [4.55, 7.909, 7.282], [4.649, 1.836, 10.021], [6.599, 3.22, 7.83], [0.977, 0.293, 7.744], [2.572, 4.368, 7.963], [7.381, 1.872, 11.493], [0.142, 10.19, 9.019], [1.866, 5.597, 10.466], [7.298, 8.995, 10.321], [10.41, 6.859, 5.141], [5.057, 8.565, 12.013], [3.802, 6.824, 6.317], [7.934, 2.212, 9.991], [9.294, 2.764, 6.206], [7.667, 4.805, 9.672], [5.089, 1.95, 5.934], [5.93, 9.546, 11.076], [2.58, 4.426, 9.576], [7.906, 3.385, 8.807], [9.871, 4.518, 13.499], [3.947, 0.714, 7.836], [2.43, 9.195, 11.707], [9.305, 6.053, 7.357], [0.537, 0.499, 10.414], [6.349, 5.993, 7.312], [1.156, 4.888, 11.714], [4.845, 3.15, 10.935], [7.565, 9.588, 8.806], [6.233, 4.165, 5.376], [10.397, 9.207, 12.45], [6.339, 5.727, 5.706], [6.504, 0.295, 8.58], [4.964, 0.602, 9.05], [0.848, 9.532, 11.244], [2.498, 0.951, 5.69], [7.126, 8.416, 7.787], [6.422, 2.822, 6.243], [9.533, 4.225, 5.481], [8.576, 2.106, 12.573], [5.823, 6.88, 9.558], [0.649, 2.557, 13.302], [4.753, 9.799, 9.97], [5.906, 7.376, 8.018], [1.147, 2.579, 19.513], [8.217, 2.542, 19.53], [8.103, 1.416, 17.721], [8.329, 6.651, 23.289], [4.76, 7.602, 19.748], [1.325, 7.905, 21.705], [-0.112, 0.508, 16.508], [1.328, -0.07, 21.899], [3.078, 9.317, 22.188], [4.828, 7.905, 21.707], [4.171, 5.189, 13.2], [-0.419, 5.501, 23.712], [3.078, 2.694, 23.66], [8.328, 5.178, 21.903], [-0.422, 7.941, 23.661], [4.826, 2.654, 21.703], [6.574, 2.693, 23.659], [6.577, 7.943, 23.664], [3.079, 0.254, 23.713], [3.108, 9.091, 20.032], [3.012, 3.354, 19.882], [-0.364, 9.006, 20.075], [3.078, 4.066, 22.188], [-0.422, 9.316, 22.191], [9.937, 1.332, 19.659], [8.195, 3.969, 17.951], [-0.422, 2.692, 23.658], [6.577, 0.254, 23.718], [1.328, 2.656, 21.703], [6.5, 6.562, 19.755], [0.986, 6.199, 17.941], [3.079, 5.503, 23.716], [8.373, 6.476, 17.939], [8.327, 7.905, 21.707], [4.83, -0.07, 21.899], [-0.179, -0.23, 18.395], [5.21, 3.841, 17.895], [4.827, 5.18, 21.9], [0.306, 3.295, 17.666], [6.577, 9.316, 22.193], [1.752, 0.925, 18.62], [1.329, 6.65, 23.287], [4.908, 2.65, 19.451], [5.62, 6.68, 17.016], [6.703, -0.15, 18.336], [8.327, -0.071, 21.904], [5.015, 8.987, 18.35], [4.828, 1.401, 23.287], [6.602, 3.914, 20.037], [8.328, 1.401, 23.288], [4.827, 6.651, 23.289], [6.576, 5.504, 23.713], [10.002, 6.512, 19.973], [3.158, 10.012, 18.165], [6.741, 9.13, 20.072], [-0.422, 0.253, 23.714], [1.329, 1.402, 23.286], [8.485, 9.282, 18.17], [6.598, 1.366, 19.754], [1.335, 7.476, 19.518], [6.576, 4.067, 22.188], [10.029, 3.874, 20.052], [-0.421, 4.066, 22.188], [3.52, 9.228, 16.325], [4.564, 1.043, 18.249], [3.486, 7.147, 13.337], [8.369, 7.8, 19.593], [1.331, 5.18, 21.896], [9.909, 5.202, 18.434], [3.074, 7.944, 23.658], [8.327, 2.655, 21.704], [6.596, 5.274, 18.239], [3.17, 6.536, 19.499], [9.59, 2.147, 16.76], [9.078, 6.872, 11.556], [7.558, 5.764, 14.875], [5.687, 2.142, 15.642], [1.319, 8.917, 18.07], [5.175, 4.677, 14.637], [5.179, 8.428, 16.528], [2.254, 4.663, 14.047], [3.092, 5.174, 16.725], [8.56, 9.988, 14.648], [3.747, 3.581, 11.991], [6.41, 9.781, 16.322], [1.742, 10.134, 14.529]]}, "run_times": ["melt and quench of 2 cells with the learned potential PET-MAD, 64 runs (158 atoms): 2,617 to 5,335 s each on 4 vCPUs (AMD EPYC, Intel Xeon).", "r²SCAN relaxation, 125 runs (158 atoms): 124 to 1,173 s each on 16 vCPUs (AMD EPYC, Intel Xeon).", "HSE06 single point, 4 runs (158 atoms): 615 to 832 s each on 16 vCPUs (Intel Xeon)."]}